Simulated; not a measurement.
{"formula": "SrHfTe3", "space_group": "C2", "property": "relaxed structure and formation energy", "method": {"name": "r²SCAN+rVV10", "program": "dft"}, "notes": ["A learned potential took the relaxation's first steps, and DFT finished it. No distortion of lower symmetry was looked for, except any that an order of spins or orbitals brings, so the crystal may be unstable against one.", "The values with spin–orbit coupling rest on a further run, with no atom moved. All the others leave it out.", "The hull is built from a list of measured and predicted phases of these elements, in the same method. Most of those were relaxed by a learned potential and then loosely by DFT, which in a few left the potential's cell as it was.", "In our tests the cohesive energies of 22 transition metals missed by 0.4 eV per atom on average, and a compound carries its elements' errors in proportion.", "A label such as Sr1 counts that element's sites, in the structure's order.", "The formation energy is relative to fcc Sr (ferromagnetic in r²SCAN+rVV10, unlike the real metal; the moments lower that metal by about 8 meV per Sr atom), hcp Hf and trigonal Te.", "Without spin–orbit coupling, a narrow gap in r²SCAN+rVV10 of a compound of Sb, Te, Hg or Tl can be too wide as well as too narrow.", "With spin–orbit coupling a gap in r²SCAN+rVV10 is usually too narrow, so it needn't be nearer the real one than the gap without."], "structure": {"cell": {"a": 7.393, "b": 12.978, "c": 7.88, "beta": 106.87}, "sites": [["Sr", "2a", 0, 0, 0], ["Sr", "2b", 0, 0.1479, 0.5], ["Hf", "2a", 0, 0.3293, 0], ["Hf", "2a", 0, 0.665, 0], ["Te", "4c", 0.193, 0.4982, 0.227], ["Te", "4c", 0.2416, 0.6867, 0.7706], ["Te", "4c", 0.2497, 0.3165, 0.7749]], "relaxed_in": "r²SCAN+rVV10", "before_relaxation": {"source": "a calculated one from the Alexandria database", "space_group": "C2", "cell": {"a": 7.425, "b": 13.081, "c": 8.07, "beta": 106.63}, "sites": [["Sr", "2a", 0, 0, 0], ["Sr", "2b", 0, 0.1481, 0.5], ["Hf", "2a", 0, 0.3294, 0], ["Hf", "2a", 0, 0.6652, 0], ["Te", "4c", 0.1915, 0.4992, 0.2221], ["Te", "4c", 0.244, 0.6875, 0.7748], ["Te", "4c", 0.2494, 0.3149, 0.7792]]}}, "values": {"formation_energy_eV_per_atom": -1.309, "energy_above_hull_meV_per_atom": 96, "cohesive_energy_eV_per_atom": 4.54, "band_gap_eV": 1.13, "gap_is_direct": false, "least_direct_gap_eV": 1.54, "density_g_per_cm3": 5.96, "volume_Å3_per_atom": 36.17, "magnetic_order": "none", "formation_energy_with_spin_orbit_eV_per_atom": -1.302, "band_gap_with_spin_orbit_eV": 0.87, "least_direct_gap_with_spin_orbit_eV": 1.26, "dimensions_of_bonding": 3, "is_polar": true, "nearest_neighbours_Å": {"Hf–Te": 2.89, "Sr–Te": 3.21}, "neighbours": {"Sr1 and Sr2": "6 Te at 3.21 to 3.29 Å [SrTe₆ octahedron, angles 78 to 107°]", "Hf1 and Hf2": "6 Te at 2.89 to 2.93 Å [HfTe₆ octahedron, angles 83 to 100°]", "Te1, Te2 and Te3": "2 Hf at 2.89 to 2.93 Å and 2 Sr at 3.21 to 3.29 Å"}, "lowest_mixture_of_other_formulas": [{"formula": "HfTe2", "space_group": "P-3m1", "share_of_atoms": 0.6, "formation_energy_eV_per_atom": -0.981, "structure_is_from": "the Materials Project"}, {"formula": "SrTe", "space_group": "Fm-3m", "share_of_atoms": 0.4, "formation_energy_eV_per_atom": -2.04, "structure_is_from": "the Materials Project"}], "energy_above_that_mixture_meV_per_atom": 96}, "notes_on_the_results": {"notes": ["Through its 6 Te, Sr1 shares edges with 2 Sr and 6 Hf, and corners with 2 Sr (Sr–Te–Sr 172°). Through its 6 Te, Sr2 shares edges with 2 Sr and 4 Hf, and corners with 2 Sr (Sr–Te–Sr 172°) and 4 Hf. Through its 6 Te, each Hf shares edges with 5 Sr and 3 Hf, and corners with 2 Sr.", "Another structure of this formula, one built by analogy with a form of SrHfS₃, in space group Pnma, lies 21 meV per atom below the crystal. That structure has a formation energy of −1.330 eV per atom and 32.1 Å³ per atom, and is listed with 20 atoms in its primitive cell. On its own mesh of k-points, that structure's gap is 0.7 eV in r²SCAN+rVV10 (a full calculation, which looks between those k-points, may find it up to 1 eV narrower, or closed).", "No moments survive from a start with parallel spins.", "The band gap is indirect, from Γ to the zone-boundary point k = (0, 1, 0). The least direct gap lies at Γ. Here k is in the reciprocal axes of the conventional cell."], "on_the_method": {"known_error": "On compounds with a large volume per atom in our tests, it missed measured formation enthalpies by 0.06 eV per atom and volumes by 1.7% on average. Its competing phases and elements may have used any of our builds. Put on one zero, their energies agreed within 0.13 meV per atom in nine of ten, but about one magnetic run in fifty ended in another state."}}, "run_times": {"relaxation_and_ground_state": ["The learned potential PET-MAD, first guess at the structure, which DFT may not use (10 atoms): 17 s on 4 vCPUs (AMD EPYC).", "r²SCAN+rVV10 single point, 2 runs (10 atoms, 3×3×3 k-mesh): 14 s and 31 s (spin-polarised) on 4 vCPUs (Intel Xeon).", "r²SCAN+rVV10 relaxation, 2 runs (10 atoms): 13 s (3×3×3 k-mesh, 6 steps) and 18 s (108 k-points, 2 steps) on 16 vCPUs (Intel Xeon).", "r²SCAN+rVV10 single point with band energies, 2 runs (10 atoms, 3×3×3 k-mesh): 11 s (bands at 69 k-points) and 25 s (bands at 37 k-points) on 16 vCPUs.", "r²SCAN+rVV10 single point with band energies (10 atoms, 3×3×3 k-mesh, bands at 15 k-points): 24 s on 4 vCPUs (Intel Xeon).", "r²SCAN+rVV10+SOC single point with band energies, 2 runs (10 atoms, 3×3×3 k-mesh): 10 s (bands at 10 k-points) and 12 s (with a search for the band edges over many further k-points) on 16 vCPUs (AMD EPYC).", "Together these used 29 vCPU-minutes."]}}